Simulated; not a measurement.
{"formula": "SrEu2Al2Ge4", "space_group": "C2/m", "property": "electric field gradients and quadrupole couplings", "method": {"name": "r²SCAN", "program": "dft", "known_error": "In our tests on 74 crystals, none a known magnet or with a U, 83 quadrupole couplings lay typically 10% from the measured ones, but small ones can be far off, and in four salts with nearly degenerate d orbitals Fe's Mössbauer splittings were mostly 1.6 to 3 times too large."}, "notes": ["The gradients are for atoms at rest. Vzz is the tensor's principal value of largest size. A coupling is the size of eQVzz/h, for the isotope's tabulated quadrupole moment Q (Stone, IAEA, INDC(NDS)-0833, 2021). A site's number counts its element's sites in the structure's order.", "Spin–orbit coupling is left out, which can move the gradients at and beside Eu. In our tests it moved some heavy elements' by next to nothing, and Bi's in Bi₂Se₃ by over half.", "We haven't compared a gradient at Eu with measurement, so the known error doesn't cover it.", "The gradients are those of the magnetic state, whose order, uneven filling of the orbitals or slight distortion can give a site a gradient or an asymmetry that the structure's symmetry forbids. Where it makes a site's atoms differ, the largest is given. An NQR line leaves out the hyperfine field of that order, which would split it.", "The remaining notes are on the crystal's structure and ground state.", "r²SCAN puts Eu's filled 4f levels too high, which narrows the gap of a compound of divalent Eu or closes it, and its volume can be 5% too small.", "r²SCAN can choose the wrong magnetic order in a metal."], "caution": "Some of these results are doubtful; see the notes after them.", "values": {"sites": {"Sr": {"Vzz_1e21_V_per_m2": -1.17, "asymmetry": 0.88, "isotope": "87Sr", "quadrupole_coupling_size_MHz": 8.6, "highest_NQR_line_MHz": 1.34}, "Eu": {"Vzz_1e21_V_per_m2": -5.59, "asymmetry": 0.58, "isotope": "151Eu", "quadrupole_coupling_size_MHz": 122, "highest_NQR_line_MHz": 34.6}, "Al": {"Vzz_1e21_V_per_m2": 1.57, "asymmetry": 0.6, "Vzz_axis": "at 82° to its shortest bond (to Ge)", "isotope": "27Al", "quadrupole_coupling_size_MHz": 5.56, "highest_NQR_line_MHz": 1.57}, "Ge1": {"Vzz_1e21_V_per_m2": 2.94, "asymmetry": 0.16, "isotope": "73Ge", "quadrupole_coupling_size_MHz": 14.0, "highest_NQR_line_MHz": 2.32}, "Ge2": {"Vzz_1e21_V_per_m2": -12.8, "asymmetry": 0.45, "isotope": "73Ge", "quadrupole_coupling_size_MHz": 60.8, "highest_NQR_line_MHz": 9.97}}}, "structure": {"cell": {"a": 12.319, "b": 4.17, "c": 8.771, "beta": 110.62}, "sites": [["Sr", "2a", 0, 0, 0], ["Eu", "4i", 0.3931, 0, 0.3145], ["Al", "4i", 0.2964, 0, 0.6489], ["Ge", "4i", 0.1027, 0, 0.3928], ["Ge", "4i", 0.287, 0, 0.9446]], "relaxed_in": "r²SCAN", "starting_structure": "a calculated one from the Open Quantum Materials Database"}, "ground_state": {"method": "r²SCAN", "program": "dft", "energy_above_hull_meV_per_atom": 0, "magnetic_order": "ferromagnetic", "kind_of_order_is_decided_in_this_method": false}, "notes_on_the_results": {"notes": ["By Löwdin's projections, Al's p orbital along the axis of Vzz holds 0.60 electrons, and the two across it 0.67 each on average. These counts move charge from anions to cations, so they compare only between sites with like neighbours, and to about 0.03 electron. In our tests an imbalance of under 0.2 electron followed the gradient poorly.", "At Sr, Eu, Ge1 and Ge2, a coarser mesh of k-points may change the gradient by up to a quarter, or by 0.04 × 10²¹ V/m² where it is small.", "Where the asymmetry is near 1, Vzz's sign and axis say little.", "The remaining notes are on the crystal's structure and ground state.", "The magnetic order is undecided, since the lowest states are too close to rank with confidence."]}, "run_times": {"this_property": ["r²SCAN single point with electric field gradients, 2 runs (9 atoms, spin-polarised): 2.1 min (972 k-points) and 3.1 min (1,920 k-points) on 16 vCPUs (Intel Xeon).", "r²SCAN single point (9 atoms, 480 k-points, spin-polarised): 73 s on 16 vCPUs (Intel Xeon).", "Together these used 1.7 vCPU-hours."]}}